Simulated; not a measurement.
{"formula": "La2GeO4(CO3)", "space_group": "P-1", "property": "band gap under pressure", "method": {"name": "r²SCAN, from cells of slightly less and more volume with the shape and atoms relaxed, at 0 K", "program": "dft", "known_error": "In our tests of r²SCAN on nine mostly stiff crystals without moments, the gap's dE/d ln V was on average 1.0 eV from the measured one and its dE/dP 7 meV per GPa, though a soft crystal's error per GPa can be many times that."}, "notes": ["The remaining notes are on the crystal's structure and ground state.", "The gap in r²SCAN is typically 20 to 30% too narrow, by our tests."], "values": {"gap_slope_with_pressure_meV_per_GPa": 55.6, "gap_slope_with_log_volume_eV": -5.33, "least_direct_gap_slope_with_log_volume_eV": -5.33, "hydrostatic_bulk_modulus_GPa": 95.9}, "structure": {"cell": {"a": 6.822, "b": 6.882, "c": 7.107, "alpha": 94.92, "beta": 117.62, "gamma": 90.9}, "sites": [["La", "2i", 0.2105, 0.3665, 0.2922], ["La", "2i", 0.2482, 0.1002, 0.7917], ["Ge", "2i", 0.255, 0.8537, 0.273], ["C", "2i", 0.3225, 0.5961, 0.7697], ["O", "2i", 0.0046, 0.719, 0.0929], ["O", "2i", 0.1589, 0.0323, 0.4018], ["O", "2i", 0.1871, 0.7268, 0.7593], ["O", "2i", 0.2394, 0.4258, 0.665], ["O", "2i", 0.3815, 0.9802, 0.1516], ["O", "2i", 0.4113, 0.6836, 0.4388], ["O", "2i", 0.468, 0.3691, 0.1211]], "relaxed_in": "r²SCAN", "starting_structure": "a guess, made by putting other elements into another crystal's structure, and relaxing or resizing it with learned potentials"}, "ground_state": {"method": "r²SCAN", "program": "dft", "energy_above_hull_meV_per_atom": 0, "band_gap_eV": 4.84, "magnetic_order": "none"}, "notes_on_the_results": {"notes": ["With 2% less and more volume (steps of 0.02 in ln V), and the shape and atoms relaxed, the pressure changes by +2.13 and −1.70 GPa, which is a bulk modulus of 95.9 GPa. Each 1% of volume changes a by 0.35%, b by 0.32% and c by 0.28%, and the angles too.", "The r²SCAN gap changes by +105 meV when squeezed and by −108 meV when stretched, so dE/d ln V is −5.33 eV and dE/dP is 55.6 meV per GPa.", "The gap stays direct, so the least direct gap has nearly the same slope."]}, "run_times": {"this_property": ["r²SCAN relaxation in a fixed cell, 9 runs (22 atoms, 150 k-points): from 46 s (5 steps) to 84 s (6 steps) on 16 vCPUs (AMD EPYC), summing to 8.0 min.", "r²SCAN single point with band energies, 3 runs (22 atoms, bands at 68 k-points): from 11 s (48 k-points) to 21 s (36 k-points) on 16 vCPUs (AMD EPYC), summing to 47 s.", "Together these used 2.3 vCPU-hours."]}}